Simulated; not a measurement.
{"formula": "Cs2VI2Br4", "space_group": "I4/mmm", "property": "orbital make-up of the electronic states", "method": {"name": "r²SCAN+U+rVV10 (U = 1 eV on V), with Löwdin's projections of the states", "program": "our DFT code", "known_error": "In our tests on eleven compounds of Cr to Ni, VASP's U, which acts on other orbitals than our DFT code's, gave the d states 1 to 9 points more of the valence edge, in one made the lowest empty state another band's, and moved the d states' centre up by up to 0.4 eV and the anion's p down by up to 0.6 in the five where those were compared, while another choice of orbitals often changes a share by 10 to 60% of itself."}, "notes": ["Our DFT code projects the states on free atoms' orbitals, made orthogonal by Löwdin's method, and our own script averages over energy, so counts and shares are approximate.", "A shell's centre is the mean energy of the middle 80% of its filled states, over all its element's atoms, and its marks are the means around their 10% and 90% points. Its count includes its share of the bonds, so a formally empty shell has one too.", "Energies are from the valence-band top, and states are counted down to −17 eV. A shell may have gaps between its marks, so its centre is a mean and needn't be a level. Weight in a distant band can pull a mark far out, and the centre too.", "The U lowers the filled states of the shell that it acts on and raises the empty ones, so these figures depend on its size.", "The shares of the highest filled and the lowest empty state are means over any states that are degenerate with them. Those within 0.3 eV can differ, since a flatter band nearby can outweigh that state.", "The rest of the states lies in shells that aren't named, such as most elements' outer s, or in no orbital, as between the atoms. Most metals' empty p shells aren't projected on, so their neighbours' counts and shares take in part of that weight.", "The empty d shell of Cs isn't projected on, so the other atoms' shares take in part of that weight.", "These states are calculated without spin–orbit coupling, which would split Br 4p, Cs 5p and I 5p, and could mix or swap the make-up of the band edges.", "The remaining notes are on the crystal's structure and ground state.", "The ground state's two gaps alone don't show whether spin–orbit coupling has inverted the bands.", "In our tests on five chlorides and bromides, the gap in r²SCAN with a U was up to 1.5 eV too narrow.", "With spin–orbit coupling a gap in r²SCAN+U+rVV10 is usually too narrow, unless the bands are inverted, so it needn't be nearer the real one than the gap without.", "r²SCAN+U+rVV10 can choose the wrong magnetic order, or give one to a crystal that really has none.", "A U can give moments to a compound with one d electron that really has none, as it does the metal SrVO₃, and VO₂, whose ions really pair."], "caution": "The crystal's structure or ground state is in some doubt; see the notes after the results.", "structure": {"cell": {"a": 7.772, "c": 10.653}, "sites": [["Cs", "4d", 0, 0.5, 0.25], ["V", "2a", 0, 0, 0], ["I", "4e", 0, 0, 0.2587], ["Br", "8h", 0.2257, 0.2257, 0]], "relaxed_in": "r²SCAN+U+rVV10 (U = 1 eV on V)", "starting_structure": "a calculated one from the Alexandria database"}, "values": {"filled_shells": {"Cs 5p": {"electrons_per_atom": 6.0, "centre_eV": -7.17, "lower_mark_eV": -7.2, "upper_mark_eV": -7.1}, "V 3d": {"electrons_per_atom": 3.4, "centre_eV": -2.62, "lower_mark_eV": -4.3, "upper_mark_eV": -0.9}, "I 5p": {"electrons_per_atom": 5.4, "centre_eV": -1.21, "lower_mark_eV": -3.0, "upper_mark_eV": -0.3}, "Br 4p": {"electrons_per_atom": 5.4, "centre_eV": -2.17, "lower_mark_eV": -3.5, "upper_mark_eV": -0.7}}, "shares_within_0.3_eV_of_the_valence_band_top_percent": {"I 5p": 65, "Br 4p": 33, "V 3d": 1, "the rest": 1}, "shares_within_0.3_eV_of_the_conduction_band_bottom_percent": {"V 3d": 75, "Br 4p": 17, "I 5p": 7, "the rest": 2}, "shares_of_the_highest_filled_state_percent": {"I 5p": 66, "Br 4p": 33, "the rest": 1}, "shares_of_the_lowest_empty_state_percent": {"V 3d": 76, "Br 4p": 13, "I 5p": 6, "the rest": 4}, "other_spins_edge_below_the_valence_band_top_eV": 0.0, "other_spins_edge_above_the_conduction_band_bottom_eV": 1.01, "top_and_bottom_have_opposite_spins": false}, "ground_state": {"method": "r²SCAN+U+rVV10", "program": "our DFT code", "energy_above_hull_meV_per_atom": 80, "magnetic_order": "ferromagnetic", "kind_of_order_is_decided_in_this_method": false}, "notes_on_the_results": {"notes": ["The highest energy at which Cs 5p holds most of the states is −7.03 eV, and the next band begins 2.55 eV above that.", "The remaining notes are on the crystal's structure and ground state.", "The magnetic order is undecided, since the lowest states are too close to rank with confidence. The spins lie 7.7 Å or more apart and hardly couple, so they would be paramagnetic at all but the lowest temperatures.", "The gap depends on the order: in r²SCAN+U+rVV10 and on the same k-points, another state, with opposed spins and no net moment, has a gap that is 0.13 eV wider.", "The electrons with a U may settle in several states, and this is the lowest that a search found in this cell."]}, "run_times": {"this_property": ["Our DFT code, r²SCAN+U+rVV10 single point with density of states (9 atoms, 6×6×6 k-mesh, 10×10×10 k-mesh for the density of states, spin-polarised): 44 s on 16 vCPUs (AMD EPYC)."]}}